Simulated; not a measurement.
{"material": "monolayer MoSSe (Se side down) on Zr(0001)", "family": "contacts to monolayer semiconductors", "design": {"channel": "Se-down-MoSSe", "contact": "Zr", "face": null}, "system": "monolayer MoSSe (Se side down) on Zr(0001)", "channel": "MoSSe (Se side down)", "contact": "Zr", "contact_structure": "hcp", "contact_face": "(0001)", "method": "One unstrained sheet on a slab of the contact, relaxed in r²SCAN+rVV10 by our DFT code, with 0.1 eV of Gaussian smearing, from a structure that the learned potential PET-MAD had chosen and relaxed. The free sheet's HSE06 band edges, with spin–orbit shifts from r²SCAN in VASP, are placed by the electrostatic potential at the sheet's innermost atoms. The values are the cells' weighted mean.", "check_against_measurements": {"summary": "Against published spectra of 18 monolayers on clean conductors (such as those of Bruix et al.), hole barriers were 0.20 eV off (root mean square, and 0.64 at worst), and the change from one channel to another 0.13 eV off, while three monolayer transistors' electron barriers (Xing et al. and Liu et al.) were 0.16 to 0.63 eV under the calculated ones. The change from one contact to another is much less sure: in those spectra it was 0.23 eV off, no better than predicting no change (0.20), and in devices, mostly of thicker flakes that were calculated as one sheet, it was 0.34 eV off against 0.42, a gain that rests on one laboratory's series, with only 5 of 14 large calculated changes measured at half their size or more. One more measured contact gave no result, as its relaxation didn't settle. A later comparison, with one spectrum each of MoSSe, WSSe, PtTe₂, phosphorene, arsenene and PbI₂ (such as that of Sakano et al.), was worse: their hole barriers were 0.38 eV off (0.73 for phosphorene), and a change of channel 0.41 eV, against 0.73 for predicting none. Beyond those, only the dichalcogenides of Mo and W, PtSe₂, InSe and GaSe were compared. The other properties, the metallic compounds and most of the other contacts weren't.", "properties": {"electron barrier": {"bar": "missed, with an error of 0.23 eV in a change of contact in spectra, against 0.20 for predicting no change, though it met the bar in devices and, over all the spectra, for a change of channel", "least_change_taken_as_resolved": "0.45 eV"}, "hole barrier": {"bar": "missed, with an error of 0.23 eV in a change of contact in spectra, against 0.20 for predicting no change, though it met the bar in devices and, over all the spectra, for a change of channel", "least_change_taken_as_resolved": "0.45 eV"}}, "failed": {"a barrier's change between two contacts, against spectra": "an error in a change of 0.23 eV, against a bar of 0.40 and 0.20 for predicting no change, though it beat that against devices"}}, "limits": "This is an ideal, clean and static contact to an undoped sheet, unlike a metal that is evaporated straight onto one. The free sheet's edges are moved rigidly, which leaves out the contact's screening of the gap and the mixing of their states. Barriers read from transistors can be far lower. Only pure Fe, Co and Ni have spin, and no charge density wave is looked for, though a contact's free top layer can relax into one. The sheet can shift one thin slab's work function by up to about 0.3 eV.", "notes": ["its edges are moved with the potential at its middle, so once carriers enter a band that lies on one side, the barriers can be off by about 0.3 eV"], "caution": "Some of these results are doubtful; see the notes after them.", "definitions": "The electron barrier is the sheet's conduction edge less the Fermi level, and the hole barrier the Fermi level less its valence edge. The spacing is between the two facing planes of atoms. The work of separation parts the two without letting either relax.", "free_sheet": {"structure": "Janus 2H", "lattice_A": [3.237, 3.237], "ionisation_energy_eV": 5.588, "electron_affinity_eV": 3.641}, "values": {"electron_barrier_eV": 0.679, "hole_barrier_eV": 1.269, "work_function_of_slab_underside_eV": 4.371, "vacuum_level_change_on_adding_sheet_eV": 0.626, "rigid_work_of_separation_J_per_m2": 2.265, "spacing_between_outer_planes_A": 2.044}, "cells": [{"contact_thickness": "4 planes", "contact_strains": [0.001, 0.001], "area_A2": 9.07, "weight": 0.5, "values": {"electron_barrier_eV": 0.693, "hole_barrier_eV": 1.255, "work_function_of_slab_underside_eV": 4.372, "vacuum_level_change_on_adding_sheet_eV": 0.633, "rigid_work_of_separation_J_per_m2": 2.286, "spacing_between_outer_planes_A": 2.022}, "largest_force_eV_per_A": 0.029, "structure_from_learned_potential": {"cell_A": [[3.237, 0.0, 0.0], [-1.618, 2.803, 0.0], [0.0, 0.0, 26.989]], "symbols": ["Mo", "S", "Se", "Zr", "Zr", "Zr", "Zr"], "positions_A": [[1.634, 2.783, 18.485], [1.634, 4.652, 19.989], [1.636, 4.655, 16.647], [0.018, -0.014, 14.638], [0.0, 1.869, 12.07], [0.0, 0.0, 9.43], [0.0, 1.869, 7.0]]}, "structure_after_dft": {"cell_A": [[3.237, 0.0, 0.0], [-1.618, 2.803, 0.0], [0.0, 0.0, 26.989]], "symbols": ["Mo", "S", "Se", "Zr", "Zr", "Zr", "Zr"], "positions_A": [[1.62, 2.8, 18.44], [1.62, 4.669, 19.95], [1.62, 4.67, 16.641], [0.002, -0.001, 14.619], [0.0, 1.869, 12.11], [0.0, 0.0, 9.472], [0.0, 1.869, 7.039]]}}, {"contact_thickness": "5 planes", "contact_strains": [0.001, 0.001], "area_A2": 9.07, "weight": 0.5, "values": {"electron_barrier_eV": 0.665, "hole_barrier_eV": 1.283, "work_function_of_slab_underside_eV": 4.369, "vacuum_level_change_on_adding_sheet_eV": 0.618, "rigid_work_of_separation_J_per_m2": 2.244, "spacing_between_outer_planes_A": 2.065}, "largest_force_eV_per_A": 0.011, "structure_from_learned_potential": {"cell_A": [[3.237, 0.0, 0.0], [-1.618, 2.803, 0.0], [0.0, 0.0, 29.583]], "symbols": ["Mo", "S", "Se", "Zr", "Zr", "Zr", "Zr", "Zr"], "positions_A": [[0.007, -0.021, 21.079], [0.007, 1.848, 22.583], [0.011, 1.851, 19.241], [0.011, -0.015, 17.231], [0.0, 1.869, 14.66], [0.0, 0.0, 12.063], [0.0, 1.869, 9.433], [0.0, 0.0, 7.0]]}, "structure_after_dft": {"cell_A": [[3.237, 0.0, 0.0], [-1.618, 2.803, 0.0], [0.0, 0.0, 29.583]], "symbols": ["Mo", "S", "Se", "Zr", "Zr", "Zr", "Zr", "Zr"], "positions_A": [[0.0, 0.002, 21.038], [0.0, 1.871, 22.553], [0.0, 1.871, 19.255], [0.0, 0.002, 17.189], [0.0, 1.869, 14.679], [0.0, 0.0, 12.091], [0.0, 1.869, 9.475], [0.0, 0.0, 7.05]]}}], "notes_on_the_results": {"notes": ["the sheet is polar, so its ionisation energy and affinity are those of the side that faces the contact; on the free sheet's far side the vacuum level differs from that side's by +0.74 eV, in r²SCAN", "the sheet is bound by over 2 J/m², so mixed states probably fill its gap, and the barriers only say where the free sheet's edges would lie"]}, "run_times": ["starting structure from the learned potential PET-MAD, 2 runs (7 to 8 atoms): 18 to 20 s each on 16 vCPUs (Intel Xeon).", "r²SCAN+rVV10 relaxation in our DFT code, 2 runs (7 to 8 atoms): 19 to 20 s each on 16 vCPUs (AMD EPYC).", "r²SCAN+rVV10 single point in our DFT code, 2 runs (7 to 8 atoms): 15 to 25 s each on 16 vCPUs (AMD EPYC, Intel Xeon).", "r²SCAN+rVV10 single points on the whole and its two parts in our DFT code, 2 runs (7 to 8 atoms): 23 to 32 s each on 16 vCPUs (AMD EPYC, Intel Xeon)."]}